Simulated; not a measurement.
{"formula": "Cs3LaPu2Se6", "space_group": "C2/m", "property": "band gap", "method": {"name": "HSE06, without phonons or spin–orbit coupling", "program": "dft", "known_error": "In our tests HSE06 gave no result for about one crystal in 500."}, "notes": ["The remaining notes are on the crystal's structure and ground state.", "A partly filled 5f shell has several states in r²SCAN, and a calculation can end in one that is up to 0.1 eV per atom above the lowest, with another gap and another ranking of the magnetic orders.", "r²SCAN puts the filled 5f levels of plutonium too high and the empty ones too low, so the real gap may be much wider than r²SCAN's.", "r²SCAN+rVV10 can choose the wrong magnetic order, or give one to a crystal that really has none."], "caution": "The crystal's structure or ground state is in some doubt; see the notes after the results.", "values": {"band_gap_eV": null}, "structure": {"cell": {"a": 7.581, "b": 13.129, "c": 8.67, "beta": 106.97}, "sites": [["Cs", "2a", 0, 0, 0], ["Cs", "4g", 0, 0.3352, 0], ["La", "2d", 0, 0.5, 0.5], ["Pu", "4h", 0, 0.1668, 0.5], ["Se", "4i", 0.2231, 0, 0.6893], ["Se", "8j", 0.2334, 0.3299, 0.6901]], "relaxed_in": "r²SCAN+rVV10", "starting_structure": "a calculated one from the Alexandria database"}, "ground_state": {"method": "r²SCAN+rVV10", "program": "dft", "energy_above_hull_meV_per_atom": 3, "band_gap_eV": 0.89, "magnetic_order": "antiferromagnetic", "kind_of_order_is_decided_in_this_method": false}, "notes_on_the_results": {"notes": ["HSE06 gave no result. The run of HSE06 didn't finish.", "The remaining notes are on the crystal's structure and ground state.", "The ground state's moments on plutonium are the spins alone, without the orbital moments that spin–orbit coupling brings. The real moments on plutonium, and their order, may be quite different, or they may vanish.", "In its magnetic order, a distortion shifts atoms by up to 0.02 Å, which is averaged out in the structure that is given."]}, "run_times": {"this_property": ["HSE06 single point with band energies, unfinished, 2 runs (48 atoms, 4 k-points, bands at 3 k-points, spin-polarised): 10 h each on 32 vCPUs (Intel Xeon).", "PBEsol+U single point, 2 runs (48 atoms, 2 k-points, spin-polarised): 35 s to 13 min each on 16 vCPUs.", "PBEsol+U search for the lowest filling of the orbitals, with its SCF unconverged (48 atoms, 2 k-points, spin-polarised, light settings): 13 min on 4 vCPUs (Intel Xeon).", "Together these used 645 vCPU-hours."]}}